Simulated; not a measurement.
{"formula": "CsUO3Cl", "space_group": "P2_1/m", "property": "Bader charges", "method": {"name": "r²SCAN, with Bader's analysis of the density", "program": "our DFT code", "known_error": "In our tests on over 100 crystals, our DFT code's and VASP's mean charges of an element differed by 0.01 e in the median, and by about 0.3 e at most, in perchlorates, where our DFT code's match a calculation with all the electrons."}, "notes": ["Sites are numbered by element in the order of the structure's list, and are given only where an element's atoms differ by 0.05 e or more.", "A Bader charge is not an oxidation state: in a salt it's usually smaller, and in an alloy it also counts how the atoms share the space.", "Our own script averages the atoms' charges, and gives any maximum of the density on a bond between two like atoms of a non-metal or metalloid to those atoms.", "The values leave out spin–orbit coupling.", "The remaining notes are on the crystal's structure and ground state.", "Where empty 5f levels set the gap, that in r²SCAN can be far narrower than a hybrid functional's, and we haven't tested it against measurement.", "With spin–orbit coupling a gap in r²SCAN is usually too narrow, so it needn't be nearer the real one than the gap without."], "structure": {"cell": {"a": 7.835, "b": 4.138, "c": 8.89, "beta": 105.58}, "sites": [["Cs", "2e", 0.148, 0.25, 0.2527], ["U", "2e", 0.3815, 0.25, 0.8309], ["O", "2e", 0.175, 0.25, 0.8894], ["O", "2e", 0.5529, 0.25, 0.0815], ["O", "2e", 0.5742, 0.25, 0.7548], ["Cl", "2e", 0.7796, 0.25, 0.4082]], "relaxed_in": "r²SCAN", "starting_structure": "a measured one from the Crystallography Open Database"}, "values": {"mean_charges_e": {"Cs": 0.9, "U": 2.98, "O": -1.05, "Cl": -0.74}, "charges_of_unlike_sites_e": {"O1": -1.01, "O2": -1.15, "O3": -0.99}, "mean_basin_volumes_Å3": {"Cs": 36.5, "U": 15.3, "O": 16.6, "Cl": 33.4}}, "ground_state": {"method": "r²SCAN", "program": "our DFT code", "energy_above_hull_meV_per_atom": 0, "magnetic_order": "none"}, "notes_on_the_results": {"notes": ["The basins leave out 3% of the cell, where the density is under 0.001 electrons per bohr³."]}, "run_times": {"this_property": ["Our DFT code, r²SCAN single point with Bader charges (12 atoms, 144 k-points): 42 s on 4 vCPUs (AMD EPYC)."]}}